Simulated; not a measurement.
{"defect": "a vacancy of O", "place": "5.0 Å into the amorphous Al₂O₃ from interface 1, β-Ga₂O₃(-201) under amorphous Al₂O₃", "stack": "amorphous Al₂O₃ on β-Ga₂O₃(-201)", "series": ["the O vacancy in a stack of amorphous Al₂O₃ on β-Ga₂O₃(-201), by its depth at interface 1, β-Ga₂O₃(-201) under amorphous Al₂O₃"], "model": "The clean cell has 270 atoms and is 10.6 × 10.6 Å in the plane. It repeats 14 Å of β-Ga₂O₃ and 11 Å of amorphous Al₂O₃, with no vacuum. The periodic stack has 14 Å of β-Ga₂O₃(-201), at its own lattice, and 11 Å of amorphous Al₂O₃, with two abrupt interfaces and no hydrogen. The glass was melted and quenched between the crystal's faces, with springs to keep the crystal whole, on the learned potential NEP89, and then annealed on the learned potential PET-MAD, while a restraint kept the layers from polarising along the normal. This one was chosen from 8 that r²SCAN relaxed, by their energies, gaps, built-in fields and odd coordinations. r²SCAN aged it by keeping whichever of 350 local disturbances lowered it, and relaxed its atoms and its period. It keeps a mean in-plane tension of 4 GPa, the interfaces' own included. It is one model of many possible local structures. The Al₂O₃ has partly ordered, following the crystal, with its O in five planes, so it is no true glass, though its band edges are taken as the glass's.", "method": "Plane-wave PAW DFT in our DFT code, with waves that fade out about a cutoff of 510 eV and end at 561, the one k-point (¼, ¼, ¼) and 0.01 eV of Gaussian smearing. The meta-GGA r²SCAN and the screened hybrid HSE06 each relaxed all the atoms, at a fixed lattice. The learned potential PET-MAD, which knows no charge, relaxed 52 starts near this site and proposed 16 forms. Rough neutral single points, and then the relaxed states' orbitals, suggested which charges could be stable with the Fermi level between about 0.4 and 5.8 eV on HSE06's scale below. No charge past ±4 was tried, nor past ±2 in a cell that differs from the clean one only by an O atom or an added H. r²SCAN relaxed the likeliest forms, and some that were built by rule, with the charge +2, +1 or 0. In each charge that it held, it also relaxed any new form among the lowest two that another learned potential found from those forms and 32 or more distortions. That search had two rounds, whose starts and forms are counted together, repeats included. The second had more and other distortions, and handed up to twice as many forms to r²SCAN. HSE06 relaxed the lowest of them and further starts, with the charge +2, +1 or 0. Each charge's lowest state was then solved again, in every functional, with a free spin and a search for lower electronic states. A charge counts only if it stays at the defect. Its periodic images are removed by this study's own solution of Komsa and Pasquarello's model, with a Gaussian charge and a fitted dipole between layers of calculated permittivity, lined up at the far atoms. As a check, HSE06 relaxed each state again in a cell of twice the area, without that search. A layer's band edges are calculated apart, in the same functional on a k-mesh, and lined up by the potential at its inner atoms. They are the bulk material's, and lack a thin layer's confinement, though a monolayer's are those of the lone sheet. A crystal's have r²SCAN's shift from spin–orbit coupling, which nothing else has, and a glass's lie in the tails of its bands. No energy has vibrations or temperature.", "known_errors": "Against 10 measured levels of dangling bonds at Si and SiC under SiO₂, HSE06 was 0.58 eV off on average (28% of the gap). That failed our check, as it did no better between like cases than predicting no change. On Si its +1/0 levels were on average 0.31 eV too low (28%), and its 0/−1 levels 0.13 eV too high (12%). On SiC those of a C adatom over a second-layer C, which may not be the measured centre, were 2.01 eV too high (62%). Against 46 measured levels of main-group defects in bulk crystals, placed in the middle of such stacks' channels, HSE06 gave a value for 43, and was 0.13 eV off on average (7% of the gap). That missed our marks, but beat predicting no change between like cases. Against 24 measured levels of transition metals placed likewise, HSE06 was 0.18 eV off on average (13% of the gap). That passed our check. Against 9 measured levels in insulators, which are less surely assigned, HSE06 gave a value for 7, and was 0.54 eV off on average (8% of the insulator's calculated gap), mostly too low. That missed our marks, but beat predicting no change between like cases. Against 36 measured valence offsets at insulators, HSE06 was 0.73 eV off on average (36% of their size), mostly too low. That missed our marks, but beat predicting no change between like cases. HSE06's isotropic hyperfine couplings were a median of 22% from 9 measured ones. That missed our marks, but beat predicting no change between like cases. This stack's HSE06 barrier for holes from β-Ga₂O₃ into amorphous Al₂O₃, as a mean over its interfaces, is 0.77 eV (14% of the latter layer's calculated gap) under the median of 3 laboratories' measurements, which span 0.8 eV. A 4×4 k-mesh moved r²SCAN's formation energies of seven defects by up to 0.03 eV (about 1%) in a stack on Si that is 12 Å wide, and a Si vacancy's by 0.18 eV (about 5%) in one of 11 Å. The search for forms had one round unless the method says two, and it can miss a lower one, above all in a glass. After one round, a harder search put some charge over 0.1 eV lower in r²SCAN in 18 of 70 random defects, by 0.55 eV on average (19% of those formation energies) and up to 1.3. After two, a third round did so in 8 of 50 others, by 0.47 eV on average (23% of those formation energies) and up to 1.0. A state with fewer than two unpaired electrons had our DFT code's light search for lower electronic states, and its standard one lowered none of 180 such states. In 139 defects, VASP's r²SCAN levels on the same structures differed by 0.02 eV on average (0.8% of the first layer's HSE06 gap).", "notes": ["No vacancy was annealed. An ionic glass can close up around an ionised one, so charge +2 may reach lower forms, which would raise its levels. In two bulk cells of amorphous IGZO, anneals gained 0.5 to 0.9 eV, though much of that may have been the glass's own ageing.", "The defect may have further levels in its own layer's wider gap, since a charge whose orbital lies in the bands of β-Ga₂O₃ can't be kept on it here.", "In HSE06 the valence band of amorphous Al₂O₃ reaches into the gap of β-Ga₂O₃, to 0.68 eV, so a level or a Fermi level under that lies in that band.", "At a level outside the gap of β-Ga₂O₃, one of the two charges would in time give its carrier to those bands. It stays at the defect here, since this thin cell's gap is wider or its own atoms hold it."], "conventions": "Edges, levels and orbitals count from each functional's own valence edge of β-Ga₂O₃, where that layer comes nearest to the defect. A formation energy has the Fermi level there, and exchanges atoms with O₂ molecules. Atoms keep their numbers in the clean stack. The near atoms' places count from the defect's centre, with z across the layers. Each is at its periodic image nearest that, so a bond may cross the cell's edge. An IAO charge is an atom's charge in our DFT code's intrinsic atomic orbitals. A distortion includes any shift of whole layers against each other, which so small a cell can exaggerate.", "the_site_in_the_clean_stack_in_HSE06": {"atoms": [{"atom": "O270", "bonds_angstrom": ["Al 1.759", "Al 1.815", "Al 1.933"], "bond_angles_degrees": [98.4, 102.2, 135.6], "iao_charge": -0.9}], "distances_between_its_neighbours_angstrom": [2.78, 2.84, 3.42]}, "band_edges_eV": {"HSE06": {"β-Ga₂O₃": {"valence": 0.0, "conduction": 4.19}, "amorphous Al₂O₃": {"valence": 0.68, "conduction": 6.11}}, "HISS": {"β-Ga₂O₃": {"valence": 0.0, "conduction": 5.35}, "amorphous Al₂O₃": {"valence": 0.73, "conduction": 7.24}}, "TASK": {"β-Ga₂O₃": {"valence": 0.0, "conduction": 4.22}, "amorphous Al₂O₃": {"valence": 0.72, "conduction": 6.83}}, "r²SCAN": {"β-Ga₂O₃": {"valence": 0.0, "conduction": 3.02}, "amorphous Al₂O₃": {"valence": 0.66, "conduction": 5.03}}, "G₀W₀ from HSE06, in the bulk crystal, on HSE06's scale, with no like correction to the defect's levels": {"known_error": "G₀W₀'s edges aren't shown to be better than the hybrids'. It has no vertex terms or vibrations, its gap of Si is 1.41 eV, or 26% over the 1.12 measured at room temperature, and a start from r²SCAN made seven crystals' gaps 6 to 15% narrower.", "β-Ga₂O₃": {"valence": -1.09, "conduction": 4.38}}}, "lowest held charges as the Fermi level rises through the gap of β-Ga₂O₃": {"HSE06": ["+2"], "HISS": ["+2", "0"], "TASK": ["+2"], "r²SCAN": ["+2"]}, "charge_transition_levels": [{"charges": "+2/+1", "eV": {"HSE06": 4.99, "HISS": 5.72, "TASK": 4.81, "r²SCAN": 4.1}, "against β-Ga₂O₃": {"over the conduction edge": ["HSE06", "HISS", "TASK", "r²SCAN"]}, "in_HSE06": {"both_charges_can_be_the_lowest": false, "mass_weighted_distortion_angstrom_root_u": 5.3, "note": "The two charges differ in their bonds, so the distortion and any relaxation energy include that rebonding, which may have a barrier.", "from the edges of β-Ga₂O₃, eV": {"over_valence": 4.99, "under_conduction": -0.8}, "from the edges of amorphous Al₂O₃, eV": {"over_valence": 4.31, "under_conduction": 1.12}, "at the fixed atoms of charge +1": {"vertical_level_eV": 2.69, "relaxation_energy_eV": 2.3}, "eV in a cell of twice the area": 5.02}}, {"charges": "+2/0", "eV": {"HSE06": 4.53, "HISS": 5.27, "TASK": 4.26, "r²SCAN": 3.7}, "against β-Ga₂O₃": {"over the conduction edge": ["HSE06", "TASK", "r²SCAN"], "in the gap": ["HISS"]}, "in_HSE06": {"both_charges_can_be_the_lowest": true, "mass_weighted_distortion_angstrom_root_u": 9.2, "note": "The two charges differ in their bonds, so the distortion and any relaxation energy include that rebonding, which may have a barrier.", "from the edges of β-Ga₂O₃, eV": {"over_valence": 4.53, "under_conduction": -0.34}, "from the edges of amorphous Al₂O₃, eV": {"over_valence": 3.85, "under_conduction": 1.59}, "eV in a cell of twice the area": 4.59}}, {"charges": "+1/0", "eV": {"HSE06": 4.06, "HISS": 4.82, "TASK": 3.71, "r²SCAN": 3.29}, "against β-Ga₂O₃": {"in the gap": ["HSE06", "HISS", "TASK"], "over the conduction edge": ["r²SCAN"]}, "in_HSE06": {"both_charges_can_be_the_lowest": false, "mass_weighted_distortion_angstrom_root_u": 6.6, "note": "The two charges differ in their bonds, so the distortion and any relaxation energy include that rebonding, which may have a barrier.", "from the edges of β-Ga₂O₃, eV": {"over_valence": 4.06, "under_conduction": 0.13}, "from the edges of amorphous Al₂O₃, eV": {"over_valence": 3.39, "under_conduction": 2.05}, "at the fixed atoms of charge 0": {"vertical_level_eV": 2.05, "relaxation_energy_eV": 2.01}, "eV in a cell of twice the area": 4.17}}], "U = E(q+1) + E(q−1) − 2E(q), in eV, by q": {"+1": {"HSE06": -0.93, "HISS": -0.91, "TASK": -1.1, "r²SCAN": -0.8}}, "charge_states": [{"charge": "+2", "formation_energy_eV": {"HSE06": -2.83, "HISS": -3.87, "r²SCAN": -0.88}, "in_HSE06": {"net_spin_moment_mu_B": 0, "atoms": [{"atom": "Al166", "bonds_angstrom": {"O205": 1.729, "O250": 1.741, "O202": 1.803, "O263": 1.811}, "bond_angles_degrees": [97.0, 106.6, 108.2, 108.5, 113.9, 121.4], "iao_charge": 1.33, "iao_charge_in_the_clean_stack": 1.34}, {"atom": "Al163", "bonds_angstrom": {"O246": 1.778, "O231": 1.82, "O260": 1.853, "O250": 1.921}, "bond_angles_degrees": [91.8, 92.4, 95.2, 108.0, 130.2, 145.4], "iao_charge": 1.36, "iao_charge_in_the_clean_stack": 1.34}, {"atom": "Al162", "bonds_angstrom": {"O211": 1.795, "O230": 1.811, "O231": 1.847, "O262": 1.888}, "bond_angles_degrees": [86.0, 93.0, 100.9, 107.2, 132.8, 145.8], "iao_charge": 1.39, "iao_charge_in_the_clean_stack": 1.34}, {"atom": "Al191", "bonds_angstrom": {"O200": 1.788, "O244": 1.798, "O256": 1.835, "O263": 1.895}, "bond_angles_degrees": [92.1, 95.8, 96.5, 108.8, 116.1, 146.5], "iao_charge": 1.36, "iao_charge_in_the_clean_stack": 1.32}, {"atom": "O250", "bonds_angstrom": {"Al166": 1.741, "Al163": 1.921, "Al181": 1.997}, "bond_angles_degrees": [106.0, 116.4, 137.0], "iao_charge": -0.87, "iao_charge_in_the_clean_stack": -0.89}, {"atom": "Al196", "bonds_angstrom": {"O244": 1.784, "O224": 1.786, "O201": 1.788, "O262": 1.804}, "bond_angles_degrees": [95.9, 101.3, 105.3, 107.3, 119.1, 129.6], "iao_charge": 1.34, "iao_charge_in_the_clean_stack": 1.32}, {"atom": "O263", "bonds_angstrom": {"Al166": 1.811, "Al155": 1.831, "Al191": 1.895}, "bond_angles_degrees": [105.4, 118.9, 128.1], "iao_charge": -0.88, "iao_charge_in_the_clean_stack": -0.9}], "distances_across_the_defect_angstrom": {"Al166–Al163": 2.93, "Al163–Al162": 3.25, "Al166–Al162": 4.58}, "new_bonds_angstrom": {"Al163–O250": 1.92, "Al165–O232": 2.12, "Al166–O263": 1.81}, "broken_bonds_angstrom": {"Al191–O250": 3.01, "Al196–O263": 3.13}, "largest_move_of_a_host_atom_angstrom": {"within 5 Å": 0.94, "beyond": 0.41}, "included_correction_for_periodic_images_eV": 0.29, "near_atoms_angstrom": {"Al163": [0.15, 1.55, -0.82], "O250": [1.2, 0.04, -1.37], "O231": [-1.38, 0.79, -1.45], "Al162": [-1.87, -0.97, -1.15], "O260": [-0.73, 2.35, 0.59], "Al166": [2.53, -0.06, -0.25], "O202": [2.27, 1.54, 0.54], "O211": [-0.66, -2.01, -1.96], "O258": [0.78, 0.93, 2.79], "O230": [-2.0, -2.3, 0.07], "O205": [2.67, -1.38, 0.86], "Al181": [1.01, -1.48, -2.66], "Al170": [-0.44, 2.2, 2.34], "O259": [-2.69, -0.55, 1.96], "O246": [1.0, 3.02, -1.34], "O248": [0.59, -3.53, 0.89], "Al195": [2.44, 1.54, 2.32], "O262": [-3.7, -0.62, -1.49], "O263": [4.07, 0.07, -1.19], "O201": [-2.6, 0.31, -3.74], "Al191": [3.67, 1.18, -2.67], "O256": [2.37, 1.79, -3.82], "O200": [3.73, 2.65, -1.66], "Al155": [-4.92, -0.1, -0.3], "Al196": [-4.17, -0.38, -3.22], "O244": [5.15, 0.8, -3.62], "O224": [-4.95, -1.91, -3.7]}}, "change of HSE06's formation energy in a cell of twice the area, eV": -0.14, "higher_forms_without_the_electronic_search": {"HSE06": [{"eV_higher": 0.23, "net_spin_moment_mu_B": 0, "new_bonds_angstrom": {"Al162–O259": 2.02, "Al163–O250": 1.9, "Al165–O232": 2.17, "Al166–O263": 1.8}, "broken_bonds_angstrom": {"Al151–O259": 3.03, "Al181–O240": 2.31, "Al191–O250": 3.01, "Al196–O263": 3.15}}], "r²SCAN": [{"eV_higher": 0.2, "net_spin_moment_mu_B": 0, "new_bonds_angstrom": {"Al162–O259": 2.01, "Al163–O250": 1.9, "Al165–O232": 2.16, "Al166–O263": 1.8}, "broken_bonds_angstrom": {"Al151–O259": 3.03, "Al181–O240": 2.31, "Al191–O250": 2.99, "Al196–O263": 3.15}}, {"eV_higher": 0.46, "net_spin_moment_mu_B": 0, "new_bonds_angstrom": {"Al163–O202": 1.99, "Al163–O250": 1.97, "Al165–O232": 2.07, "Al166–O210": 1.88, "Al166–O263": 1.81}, "broken_bonds_angstrom": {"Al166–O202": 2.71, "Al179–O210": 2.54, "Al191–O250": 2.82, "Al196–O263": 3.04}}, {"eV_higher": 0.5, "net_spin_moment_mu_B": 0, "new_bonds_angstrom": {"Al163–O232": 1.95, "Al166–O263": 1.82}, "broken_bonds_angstrom": {"Al194–O232": 2.42, "Al196–O263": 3.01}}]}}, {"charge": "+1", "formation_energy_eV": {"HSE06": 2.16, "HISS": 1.86, "r²SCAN": 3.22}, "in_HSE06": {"net_spin_moment_mu_B": 1, "atoms": [{"atom": "Al166", "bonds_angstrom": {"O205": 1.747, "O250": 1.752, "O202": 1.812, "O263": 1.849}, "bond_angles_degrees": [88.1, 102.9, 104.2, 109.3, 112.7, 131.9], "iao_charge": 1.27, "iao_charge_in_the_clean_stack": 1.34}, {"atom": "Al163", "bonds_angstrom": {"O246": 1.8, "O260": 1.804, "O231": 1.815}, "bond_angles_degrees": [97.9, 100.1, 121.1], "iao_charge": 1.04, "iao_charge_in_the_clean_stack": 1.34}, {"atom": "Al162", "bonds_angstrom": {"O211": 1.806, "O230": 1.813, "O231": 1.851, "O262": 1.925}, "bond_angles_degrees": [87.0, 90.6, 97.7, 108.5, 131.3, 150.6], "iao_charge": 1.34, "iao_charge_in_the_clean_stack": 1.34}, {"atom": "Al196", "bonds_angstrom": {"O224": 1.794, "O244": 1.795, "O262": 1.804, "O201": 1.809}, "bond_angles_degrees": [95.1, 99.9, 107.7, 109.5, 122.0, 124.6], "iao_charge": 1.34, "iao_charge_in_the_clean_stack": 1.32}, {"atom": "O263", "bonds_angstrom": {"Al155": 1.761, "Al166": 1.849, "Al191": 1.937}, "bond_angles_degrees": [90.5, 126.7, 138.1], "iao_charge": -0.89, "iao_charge_in_the_clean_stack": -0.9}], "distances_across_the_defect_angstrom": {"Al166–Al163": 3.01, "Al163–Al162": 3.13, "Al166–Al162": 4.45}, "new_bonds_angstrom": {"Al166–O263": 1.85}, "broken_bonds_angstrom": {"Al196–O263": 3.07}, "largest_move_of_a_host_atom_angstrom": {"within 5 Å": 0.81, "beyond": 0.32}, "hirshfeld_spins": {"Al163": 0.39, "Al166": 0.11, "Al162": 0.07, "O202": 0.06}, "hyperfine_couplings_MHz": [{"atom": "Al163", "isotope": "Al-27", "isotropic": 779.6, "principal_values": [747.6, 748.1, 843.1]}, {"atom": "O231", "isotope": "O-17", "isotropic": -97.7, "principal_values": [-111.2, -91.3, -90.5]}, {"atom": "O250", "isotope": "O-17", "isotropic": -75.6, "principal_values": [-92.3, -67.6, -66.9]}, {"atom": "O202", "isotope": "O-17", "isotropic": -70.3, "principal_values": [-86.8, -62.3, -62.0]}], "localised_orbitals": [{"eV": 3.5, "spin": "up", "filling": 1.0, "share_on_the_near_atoms": 0.92, "largest_shares": {"Al163": 0.4, "O250": 0.08, "Al166": 0.08, "O202": 0.08}}, {"eV": 5.75, "spin": "down", "filling": 0.0, "share_on_the_near_atoms": 0.41, "largest_shares": {"Al163": 0.13, "Al162": 0.04, "Al166": 0.04, "O231": 0.03}}], "included_correction_for_periodic_images_eV": 0.06, "near_atoms_angstrom": {"Al163": [0.0, 1.6, -0.58], "O231": [-1.39, 0.84, -1.48], "Al162": [-1.77, -0.93, -1.1], "Al166": [2.5, -0.05, -0.26], "O250": [1.8, 0.05, -1.86], "O260": [-0.9, 2.49, 0.7], "O211": [-0.57, -1.97, -1.95], "O202": [2.34, 1.56, 0.56], "O230": [-1.97, -2.29, 0.08], "O258": [0.78, 0.99, 2.83], "O205": [2.65, -1.37, 0.87], "Al170": [-0.47, 2.24, 2.4], "Al181": [1.14, -1.49, -2.77], "O259": [-2.66, -0.53, 1.99], "O246": [0.9, 3.0, -1.27], "O248": [0.61, -3.52, 0.9], "Al195": [2.45, 1.56, 2.33], "O262": [-3.64, -0.61, -1.44], "O263": [4.17, 0.06, -1.05], "Al191": [3.4, 1.0, -2.56], "O201": [-2.66, 0.29, -3.75], "Al155": [-4.86, -0.08, -0.25], "Al196": [-4.21, -0.4, -3.14], "O244": [5.02, 0.71, -3.55], "O224": [-4.92, -1.96, -3.68]}}, "change of HSE06's formation energy in a cell of twice the area, eV": -0.1, "higher_forms_without_the_electronic_search": {"r²SCAN": [{"eV_higher": 0.48, "net_spin_moment_mu_B": 1}]}}, {"charge": "0", "formation_energy_eV": {"HSE06": 6.23, "HISS": 6.67, "r²SCAN": 6.51}, "in_HSE06": {"net_spin_moment_mu_B": 0, "atoms": [{"atom": "Al166", "bonds_angstrom": {"O250": 1.783, "O205": 1.798, "O202": 1.857, "Al163": 2.517}, "bond_angles_degrees": [78.4, 88.0, 103.8, 106.7, 113.9, 155.5], "iao_charge": 0.93, "iao_charge_in_the_clean_stack": 1.34}, {"atom": "Al163", "bonds_angstrom": {"O231": 1.778, "O260": 1.789, "O246": 1.822, "Al166": 2.517}, "bond_angles_degrees": [98.7, 99.1, 104.1, 112.2, 121.2, 122.1], "iao_charge": 0.94, "iao_charge_in_the_clean_stack": 1.34}, {"atom": "Al162", "bonds_angstrom": {"O211": 1.805, "O262": 1.821, "O230": 1.836, "O231": 1.887}, "bond_angles_degrees": [87.1, 88.3, 94.1, 112.4, 127.5, 153.3], "iao_charge": 1.32, "iao_charge_in_the_clean_stack": 1.34}], "distances_across_the_defect_angstrom": {"Al166–Al163": 2.52, "Al163–Al162": 3.01, "Al166–Al162": 3.61}, "largest_move_of_a_host_atom_angstrom": {"within 5 Å": 0.24, "beyond": 0.08}, "localised_orbitals": [{"eV": 2.79, "spin": "both", "filling": 1.0, "share_on_the_near_atoms": 0.94, "largest_shares": {"Al166": 0.3, "Al163": 0.26, "O250": 0.07, "O202": 0.07}}], "included_correction_for_periodic_images_eV": 0.0, "near_atoms_angstrom": {"Al166": [1.7, -0.04, -0.06], "Al163": [-0.14, 1.61, -0.56], "Al162": [-1.66, -0.94, -1.04], "O231": [-1.46, 0.87, -1.5], "O250": [2.05, -0.09, -1.8], "O260": [-0.98, 2.52, 0.73], "O211": [-0.5, -2.01, -1.91], "O202": [2.42, 1.54, 0.59], "O230": [-1.88, -2.32, 0.16], "O205": [2.53, -1.32, 0.89], "O258": [0.8, 1.0, 2.85], "Al170": [-0.46, 2.24, 2.41], "O246": [0.87, 2.96, -1.24], "Al181": [1.2, -1.51, -2.75], "O259": [-2.67, -0.53, 1.98], "O248": [0.64, -3.55, 0.91], "Al195": [2.49, 1.59, 2.34], "O262": [-3.45, -0.77, -1.35]}}, "change of HSE06's formation energy in a cell of twice the area, eV": 0.0, "higher_forms_without_the_electronic_search": {"r²SCAN": [{"eV_higher": 0.55, "net_spin_moment_mu_B": 0, "new_bonds_angstrom": {"Al166–O263": 1.87}, "broken_bonds_angstrom": {"Al162–O262": 2.93, "Al196–O263": 3.21}}]}}], "to_add_to_HSE06's_formation_energies_eV": {"with O from amorphous Al₂O₃ that is in equilibrium with the element Al": -5.0}, "agreement_of_the_functionals": {"formation_energies_of_one_sign": "3 of 3"}, "run_times": ["r²SCAN relaxation in our DFT code, 8 runs (269 to 270 atoms): 60 to 308 s each on 16 vCPUs (AMD EPYC, Intel Xeon, Intel Xeon 6975P-C).", "search of the defect's forms with the learned potential PET-MAD, 2 runs (269 atoms): 387 to 456 s each on 16 vCPUs (AMD EPYC, Intel Xeon).", "r²SCAN single point with a search for lower states in our DFT code (270 atoms): 108 s on 16 vCPUs (AMD EPYC).", "r²SCAN rough single points on the proposed forms in our DFT code, 4 runs (269 atoms): 83 to 179 s each on 16 vCPUs (AMD EPYC, AMD EPYC 9755).", "r²SCAN relaxation in our DFT code, 9 runs (269 to 270 atoms): 10 to 16 s each on one H100.", "relaxations with a learned potential, and not DFT, 6 runs (269 atoms): 12 to 21 s each on one shared H100.", "r²SCAN single point with a search for lower states in our DFT code, 3 runs (269 atoms): 11 to 15 s each on one H100.", "HSE06 relaxation in our DFT code (270 atoms): 278 s on 16 vCPUs (AMD EPYC).", "HSE06 single point with a search for lower states in our DFT code (270 atoms): 558 s on 32 vCPUs (AMD EPYC).", "HSE06 relaxation in our DFT code, 8 runs (269 to 540 atoms): 14 to 85 s each on one H100.", "HSE06 single point with a search for lower states in our DFT code, 5 runs (269 atoms): 35 to 55 s each on one H100.", "HISS single point with a search for lower states in our DFT code, 3 runs (269 atoms): 49 to 52 s each on one H100.", "HISS single point with a search for lower states in our DFT code (270 atoms): 734 s on 32 vCPUs (AMD EPYC).", "TASK single point with a search for lower states in our DFT code, 3 runs (269 atoms): 12 to 15 s each on one H100.", "TASK single point with a search for lower states in our DFT code (270 atoms): 107 s on 16 vCPUs (AMD EPYC)."]}